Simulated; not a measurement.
{"series": "on β-Si₃N₄(0001) with 6.0 NH₂ and 6.0 NH per nm²: HY replaces a surface NH₂ with Y, releasing NH₃", "what_changes": "the molecule HY", "about": "These values are gathered from the members' own records, and the series may have further members that aren't given here. A pair of members is compared in the methods that have both. The methods disagree on it if two put it in opposite orders, each by more than any stated margin, and it's otherwise too close to tell if one is within that margin. Signs are counted likewise. A percentage is null where the mean size is within the margin. Agreement between methods doesn't show that they're right.", "quantities": [{"quantity": "the barrier from the lowest earlier minimum on the surface to the saddle, in eV", "methods_and_checks": [{"for": ["HCOOH"], "about": "Plane-wave PAW DFT on slabs in VASP 6.6.1, with no zero-point terms. A learned potential proposed the structures, r²SCAN+rVV10 converged them, and any other method is a single point on those. This sort of step hasn't been checked against measurements. Where 17 of our saddles' energies from the gas were set against experiments, mostly for small molecules on silicon and metals, r²SCAN+rVV10 was off by 0.38 eV on average (70% of their mean size), and too low in 16. On the same structures the error was 0.30 eV (55%) in rev-vdW-DF2, 0.28 eV (51%) in RPBE. These checks, and any counts of repeated searches, are from calculations in our DFT code, another code. On our DFT code's structures for 81 cases, VASP's barriers and energies differed from that code's by a mean 0.016 eV in r²SCAN+rVV10 (1.4% of their mean size), by 0.009 eV or less in HSE06-D3(BJ) and RPBE (under 1%), and by 0.031 eV in rev-vdW-DF2 (3%). In the 38 quickest of 64 cases that were repeated whole, r²SCAN+rVV10's values differed by a median 0.013 eV (1%). But three of those searches ended with another path or site, and had values up to fourfold, or 1.5 eV, apart. RPBE has no dispersion term, so can put a state that dispersion binds, as it does a large adsorbed molecule, far too high. The methods' agreement is therefore also counted without it."}, {"for": ["H₂O", "H₂O₂", "MeOH", "N₂H₄", "aniline"], "about": "Plane-wave PAW DFT on slabs in VASP 6.6.1, with no zero-point terms. A learned potential proposed the structures, r²SCAN+rVV10 converged them, and any other method is a single point on those. This sort of step hasn't been checked against measurements. Where 17 of our saddles' energies from the gas were set against experiments, mostly for small molecules on silicon and metals, r²SCAN+rVV10 was off by 0.38 eV on average (70% of their mean size), and too low in 16. On the same structures the error was 0.30 eV (55%) in rev-vdW-DF2, 0.28 eV (51%) in RPBE. These checks, and any counts of repeated searches, are from calculations in our DFT code, another code. On our DFT code's structures for 81 cases, VASP's barriers and energies differed from that code's by a mean 0.016 eV in r²SCAN+rVV10 (1.4% of their mean size), by 0.009 eV or less in HSE06-D3(BJ) and RPBE (under 1%), and by 0.031 eV in rev-vdW-DF2 (3%). In the 38 quickest of 64 cases that were repeated whole, r²SCAN+rVV10's values differed by a median 0.013 eV (1%). But three of those searches ended with another path or site, and had values up to fourfold, or 1.5 eV, apart. RPBE has no dispersion term, so can put a state that dispersion binds, as it does a large adsorbed molecule, far too high. The methods' agreement is therefore also counted without it. A value “on a cluster” is a hybrid's on the slab, corrected to the named method on a cluster that is cut from it, and so isn't independent of that hybrid's."}], "members": [{"member": "HCOOH", "note": "Its own record lists a doubt.", "r²SCAN+rVV10": 1.7, "HSE06-D3(BJ)": 1.81, "rev-vdW-DF2": 1.69, "RPBE": 2.03}, {"member": "H₂O", "r²SCAN+rVV10": 1.69, "HSE06-D3(BJ)": 1.71, "rev-vdW-DF2": 1.58, "RPBE": 1.73}, {"member": "H₂O₂", "note": "Only a part of the step has a saddle."}, {"member": "MeOH", "r²SCAN+rVV10": 1.49, "CCSD(T) on a cluster": 1.61, "HSE06-D3(BJ)": 1.61, "rev-vdW-DF2": 1.48, "RPBE": 1.93, "ωB97M-V on a cluster": 1.55}, {"member": "N₂H₄", "note": "Its value was withheld."}, {"member": "aniline", "r²SCAN+rVV10": 2.18, "HSE06-D3(BJ)": 2.26, "rev-vdW-DF2": 2.14, "RPBE": 2.63}], "agreement": {"margin": 0.03, "all methods but RPBE and CCSD(T) on a cluster and ωB97M-V on a cluster": {"on_each_member's_sign": {"agree": 4, "disagree": 0}, "on_each_pair's_order": {"agree": 5, "disagree": 0, "too_close_to_tell": 1}}, "all methods": {"on_each_member's_sign": {"agree": 4, "disagree": 0}, "on_each_pair's_order": {"agree": 4, "disagree": 1, "too_close_to_tell": 1}}, "HSE06-D3(BJ) against r²SCAN+rVV10": {"on_each_member's_sign": {"agree": 4, "disagree": 0}, "on_each_pair's_order": {"agree": 5, "disagree": 0, "too_close_to_tell": 1}, "mean_difference": 0.0825, "mean_absolute_difference_as_percent_of_the_mean_size": 4.7, "mean_absolute_difference_in_changes_between_members_as_percent_of_their_mean_size": 15.9}, "rev-vdW-DF2 against r²SCAN+rVV10": {"on_each_member's_sign": {"agree": 4, "disagree": 0}, "on_each_pair's_order": {"agree": 5, "disagree": 0, "too_close_to_tell": 1}, "mean_difference": -0.0425, "mean_absolute_difference_as_percent_of_the_mean_size": 2.4, "mean_absolute_difference_in_changes_between_members_as_percent_of_their_mean_size": 15.9}, "RPBE against r²SCAN+rVV10": {"on_each_member's_sign": {"agree": 4, "disagree": 0}, "on_each_pair's_order": {"agree": 4, "disagree": 1, "too_close_to_tell": 1}, "mean_difference": 0.315, "mean_absolute_difference_as_percent_of_the_mean_size": 17.8, "mean_absolute_difference_in_changes_between_members_as_percent_of_their_mean_size": 64.4}}}, {"quantity": "the largest rise on the whole way from the reactants to the products, any desorption included, in eV", "methods_and_checks": [{"for": ["HCOOH"], "about": "Plane-wave PAW DFT on slabs in VASP 6.6.1, with no zero-point terms. A learned potential proposed the structures, r²SCAN+rVV10 converged them, and any other method is a single point on those. This sort of step hasn't been checked against measurements. Where 17 of our saddles' energies from the gas were set against experiments, mostly for small molecules on silicon and metals, r²SCAN+rVV10 was off by 0.38 eV on average (70% of their mean size), and too low in 16. On the same structures the error was 0.30 eV (55%) in rev-vdW-DF2, 0.28 eV (51%) in RPBE. These checks, and any counts of repeated searches, are from calculations in our DFT code, another code. On our DFT code's structures for 81 cases, VASP's barriers and energies differed from that code's by a mean 0.016 eV in r²SCAN+rVV10 (1.4% of their mean size), by 0.009 eV or less in HSE06-D3(BJ) and RPBE (under 1%), and by 0.031 eV in rev-vdW-DF2 (3%). In the 38 quickest of 64 cases that were repeated whole, r²SCAN+rVV10's values differed by a median 0.013 eV (1%). But three of those searches ended with another path or site, and had values up to fourfold, or 1.5 eV, apart. RPBE has no dispersion term, so can put a state that dispersion binds, as it does a large adsorbed molecule, far too high. The methods' agreement is therefore also counted without it."}, {"for": ["H₂O", "H₂O₂", "MeOH", "N₂H₄", "aniline"], "about": "Plane-wave PAW DFT on slabs in VASP 6.6.1, with no zero-point terms. A learned potential proposed the structures, r²SCAN+rVV10 converged them, and any other method is a single point on those. This sort of step hasn't been checked against measurements. Where 17 of our saddles' energies from the gas were set against experiments, mostly for small molecules on silicon and metals, r²SCAN+rVV10 was off by 0.38 eV on average (70% of their mean size), and too low in 16. On the same structures the error was 0.30 eV (55%) in rev-vdW-DF2, 0.28 eV (51%) in RPBE. These checks, and any counts of repeated searches, are from calculations in our DFT code, another code. On our DFT code's structures for 81 cases, VASP's barriers and energies differed from that code's by a mean 0.016 eV in r²SCAN+rVV10 (1.4% of their mean size), by 0.009 eV or less in HSE06-D3(BJ) and RPBE (under 1%), and by 0.031 eV in rev-vdW-DF2 (3%). In the 38 quickest of 64 cases that were repeated whole, r²SCAN+rVV10's values differed by a median 0.013 eV (1%). But three of those searches ended with another path or site, and had values up to fourfold, or 1.5 eV, apart. RPBE has no dispersion term, so can put a state that dispersion binds, as it does a large adsorbed molecule, far too high. The methods' agreement is therefore also counted without it. A value “on a cluster” is a hybrid's on the slab, corrected to the named method on a cluster that is cut from it, and so isn't independent of that hybrid's."}], "members": [{"member": "HCOOH", "note": "Its own record lists a doubt.", "r²SCAN+rVV10": 1.7, "HSE06-D3(BJ)": 1.81, "rev-vdW-DF2": 1.69, "RPBE": 2.03}, {"member": "H₂O", "r²SCAN+rVV10": 1.69, "HSE06-D3(BJ)": 1.71, "rev-vdW-DF2": 1.58, "RPBE": 1.73}, {"member": "H₂O₂", "note": "Its own record lists a doubt. One of its bonds parts where no saddle was located, so its value may be too low.", "r²SCAN+rVV10": 1.49, "CCSD(T) on a cluster": 1.62, "HSE06-D3(BJ)": 1.68, "rev-vdW-DF2": 1.44, "RPBE": 1.75, "ωB97M-V on a cluster": 1.59}, {"member": "MeOH", "r²SCAN+rVV10": 1.49, "CCSD(T) on a cluster": 1.61, "HSE06-D3(BJ)": 1.61, "rev-vdW-DF2": 1.48, "RPBE": 1.93, "ωB97M-V on a cluster": 1.55}, {"member": "N₂H₄", "note": "Its value was withheld."}, {"member": "aniline", "r²SCAN+rVV10": 2.18, "HSE06-D3(BJ)": 2.26, "rev-vdW-DF2": 2.14, "RPBE": 2.73}], "agreement": {"margin": 0.03, "all methods but RPBE and CCSD(T) on a cluster and ωB97M-V on a cluster": {"on_each_member's_sign": {"agree": 5, "disagree": 0}, "on_each_pair's_order": {"agree": 7, "disagree": 1, "too_close_to_tell": 2}}, "all methods": {"on_each_member's_sign": {"agree": 5, "disagree": 0}, "on_each_pair's_order": {"agree": 6, "disagree": 2, "too_close_to_tell": 2}}, "HSE06-D3(BJ) against r²SCAN+rVV10": {"on_each_member's_sign": {"agree": 5, "disagree": 0}, "on_each_pair's_order": {"agree": 7, "disagree": 0, "too_close_to_tell": 3}, "mean_difference": 0.104, "mean_absolute_difference_as_percent_of_the_mean_size": 6.1, "mean_absolute_difference_in_changes_between_members_as_percent_of_their_mean_size": 23.9}, "rev-vdW-DF2 against r²SCAN+rVV10": {"on_each_member's_sign": {"agree": 5, "disagree": 0}, "on_each_pair's_order": {"agree": 8, "disagree": 0, "too_close_to_tell": 2}, "mean_difference": -0.044, "mean_absolute_difference_as_percent_of_the_mean_size": 2.6, "mean_absolute_difference_in_changes_between_members_as_percent_of_their_mean_size": 15.1}, "RPBE against r²SCAN+rVV10": {"on_each_member's_sign": {"agree": 5, "disagree": 0}, "on_each_pair's_order": {"agree": 6, "disagree": 1, "too_close_to_tell": 3}, "mean_difference": 0.324, "mean_absolute_difference_as_percent_of_the_mean_size": 18.9, "mean_absolute_difference_in_changes_between_members_as_percent_of_their_mean_size": 75.5}, "CCSD(T) on a cluster against r²SCAN+rVV10": {"on_each_member's_sign": {"agree": 2, "disagree": 0}, "on_each_pair's_order": {"agree": 0, "disagree": 0, "too_close_to_tell": 1}, "mean_difference": 0.125, "mean_absolute_difference_as_percent_of_the_mean_size": 8.4, "mean_absolute_difference_in_changes_between_members_as_percent_of_their_mean_size": null}, "ωB97M-V on a cluster against r²SCAN+rVV10": {"on_each_member's_sign": {"agree": 2, "disagree": 0}, "on_each_pair's_order": {"agree": 0, "disagree": 0, "too_close_to_tell": 1}, "mean_difference": 0.08, "mean_absolute_difference_as_percent_of_the_mean_size": 5.4, "mean_absolute_difference_in_changes_between_members_as_percent_of_their_mean_size": null}}}, {"quantity": "the saddle's energy from the gas, in eV", "methods_and_checks": [{"for": ["HCOOH"], "about": "Plane-wave PAW DFT on slabs in VASP 6.6.1, with no zero-point terms. A learned potential proposed the structures, r²SCAN+rVV10 converged them, and any other method is a single point on those. This sort of step hasn't been checked against measurements. Where 17 of our saddles' energies from the gas were set against experiments, mostly for small molecules on silicon and metals, r²SCAN+rVV10 was off by 0.38 eV on average (70% of their mean size), and too low in 16. On the same structures the error was 0.30 eV (55%) in rev-vdW-DF2, 0.28 eV (51%) in RPBE. These checks, and any counts of repeated searches, are from calculations in our DFT code, another code. On our DFT code's structures for 81 cases, VASP's barriers and energies differed from that code's by a mean 0.016 eV in r²SCAN+rVV10 (1.4% of their mean size), by 0.009 eV or less in HSE06-D3(BJ) and RPBE (under 1%), and by 0.031 eV in rev-vdW-DF2 (3%). In the 38 quickest of 64 cases that were repeated whole, r²SCAN+rVV10's values differed by a median 0.013 eV (1%). But three of those searches ended with another path or site, and had values up to fourfold, or 1.5 eV, apart. RPBE has no dispersion term, so can put a state that dispersion binds, as it does a large adsorbed molecule, far too high. The methods' agreement is therefore also counted without it."}, {"for": ["H₂O", "H₂O₂", "MeOH", "N₂H₄", "aniline"], "about": "Plane-wave PAW DFT on slabs in VASP 6.6.1, with no zero-point terms. A learned potential proposed the structures, r²SCAN+rVV10 converged them, and any other method is a single point on those. This sort of step hasn't been checked against measurements. Where 17 of our saddles' energies from the gas were set against experiments, mostly for small molecules on silicon and metals, r²SCAN+rVV10 was off by 0.38 eV on average (70% of their mean size), and too low in 16. On the same structures the error was 0.30 eV (55%) in rev-vdW-DF2, 0.28 eV (51%) in RPBE. These checks, and any counts of repeated searches, are from calculations in our DFT code, another code. On our DFT code's structures for 81 cases, VASP's barriers and energies differed from that code's by a mean 0.016 eV in r²SCAN+rVV10 (1.4% of their mean size), by 0.009 eV or less in HSE06-D3(BJ) and RPBE (under 1%), and by 0.031 eV in rev-vdW-DF2 (3%). In the 38 quickest of 64 cases that were repeated whole, r²SCAN+rVV10's values differed by a median 0.013 eV (1%). But three of those searches ended with another path or site, and had values up to fourfold, or 1.5 eV, apart. RPBE has no dispersion term, so can put a state that dispersion binds, as it does a large adsorbed molecule, far too high. The methods' agreement is therefore also counted without it. A value “on a cluster” is a hybrid's on the slab, corrected to the named method on a cluster that is cut from it, and so isn't independent of that hybrid's."}], "members": [{"member": "HCOOH", "note": "Its own record lists a doubt.", "r²SCAN+rVV10": 0.92, "HSE06-D3(BJ)": 1.06, "rev-vdW-DF2": 0.97, "RPBE": 1.7}, {"member": "H₂O", "r²SCAN+rVV10": 1.11, "CCSD(T) on a cluster": 1.27, "HSE06-D3(BJ)": 1.21, "rev-vdW-DF2": 1.1, "RPBE": 1.64, "ωB97M-V on a cluster": 1.21}, {"member": "H₂O₂", "note": "Only a part of the step has a saddle."}, {"member": "MeOH", "r²SCAN+rVV10": 0.98, "CCSD(T) on a cluster": 1.18, "HSE06-D3(BJ)": 1.14, "rev-vdW-DF2": 1.02, "RPBE": 1.82, "ωB97M-V on a cluster": 1.12}, {"member": "N₂H₄", "note": "Its value was withheld."}, {"member": "aniline", "r²SCAN+rVV10": 1.49, "HSE06-D3(BJ)": 1.54, "rev-vdW-DF2": 1.54, "RPBE": 2.73, "ωB97M-V on a cluster": 1.56}], "agreement": {"margin": 0.03, "all methods but RPBE and CCSD(T) on a cluster and ωB97M-V on a cluster": {"on_each_member's_sign": {"agree": 4, "disagree": 0}, "on_each_pair's_order": {"agree": 6, "disagree": 0}}, "all methods": {"on_each_member's_sign": {"agree": 4, "disagree": 0}, "on_each_pair's_order": {"agree": 4, "disagree": 2}}, "HSE06-D3(BJ) against r²SCAN+rVV10": {"on_each_member's_sign": {"agree": 4, "disagree": 0}, "on_each_pair's_order": {"agree": 6, "disagree": 0}, "mean_difference": 0.112, "mean_absolute_difference_as_percent_of_the_mean_size": 10.0, "mean_absolute_difference_in_changes_between_members_as_percent_of_their_mean_size": 20.1}, "rev-vdW-DF2 against r²SCAN+rVV10": {"on_each_member's_sign": {"agree": 4, "disagree": 0}, "on_each_pair's_order": {"agree": 6, "disagree": 0}, "mean_difference": 0.0325, "mean_absolute_difference_as_percent_of_the_mean_size": 3.3, "mean_absolute_difference_in_changes_between_members_as_percent_of_their_mean_size": 10.3}, "RPBE against r²SCAN+rVV10": {"on_each_member's_sign": {"agree": 4, "disagree": 0}, "on_each_pair's_order": {"agree": 4, "disagree": 2}, "mean_difference": 0.847, "mean_absolute_difference_as_percent_of_the_mean_size": 75.3, "mean_absolute_difference_in_changes_between_members_as_percent_of_their_mean_size": 119.0}, "ωB97M-V on a cluster against r²SCAN+rVV10": {"on_each_member's_sign": {"agree": 3, "disagree": 0}, "on_each_pair's_order": {"agree": 3, "disagree": 0}, "mean_difference": 0.103, "mean_absolute_difference_as_percent_of_the_mean_size": 8.7, "mean_absolute_difference_in_changes_between_members_as_percent_of_their_mean_size": 13.7}, "CCSD(T) on a cluster against r²SCAN+rVV10": {"on_each_member's_sign": {"agree": 2, "disagree": 0}, "on_each_pair's_order": {"agree": 1, "disagree": 0}, "mean_difference": 0.18, "mean_absolute_difference_as_percent_of_the_mean_size": 17.2, "mean_absolute_difference_in_changes_between_members_as_percent_of_their_mean_size": 30.8}}}, {"quantity": "the adsorption energy, in eV", "methods_and_checks": [{"for": ["HCOOH"], "about": "Plane-wave PAW DFT on slabs in VASP 6.6.1, with no zero-point terms. A learned potential proposed the structures, r²SCAN+rVV10 converged them, and any other method is a single point on those. This sort of step hasn't been checked against measurements. Where 17 of our saddles' energies from the gas were set against experiments, mostly for small molecules on silicon and metals, r²SCAN+rVV10 was off by 0.38 eV on average (70% of their mean size), and too low in 16. On the same structures the error was 0.30 eV (55%) in rev-vdW-DF2, 0.28 eV (51%) in RPBE. These checks, and any counts of repeated searches, are from calculations in our DFT code, another code. On our DFT code's structures for 81 cases, VASP's barriers and energies differed from that code's by a mean 0.016 eV in r²SCAN+rVV10 (1.4% of their mean size), by 0.009 eV or less in HSE06-D3(BJ) and RPBE (under 1%), and by 0.031 eV in rev-vdW-DF2 (3%). In the 38 quickest of 64 cases that were repeated whole, r²SCAN+rVV10's values differed by a median 0.013 eV (1%). But three of those searches ended with another path or site, and had values up to fourfold, or 1.5 eV, apart. RPBE has no dispersion term, so can put a state that dispersion binds, as it does a large adsorbed molecule, far too high. The methods' agreement is therefore also counted without it."}, {"for": ["H₂O", "H₂O₂", "MeOH", "N₂H₄", "aniline"], "about": "Plane-wave PAW DFT on slabs in VASP 6.6.1, with no zero-point terms. A learned potential proposed the structures, r²SCAN+rVV10 converged them, and any other method is a single point on those. This sort of step hasn't been checked against measurements. Where 17 of our saddles' energies from the gas were set against experiments, mostly for small molecules on silicon and metals, r²SCAN+rVV10 was off by 0.38 eV on average (70% of their mean size), and too low in 16. On the same structures the error was 0.30 eV (55%) in rev-vdW-DF2, 0.28 eV (51%) in RPBE. These checks, and any counts of repeated searches, are from calculations in our DFT code, another code. On our DFT code's structures for 81 cases, VASP's barriers and energies differed from that code's by a mean 0.016 eV in r²SCAN+rVV10 (1.4% of their mean size), by 0.009 eV or less in HSE06-D3(BJ) and RPBE (under 1%), and by 0.031 eV in rev-vdW-DF2 (3%). In the 38 quickest of 64 cases that were repeated whole, r²SCAN+rVV10's values differed by a median 0.013 eV (1%). But three of those searches ended with another path or site, and had values up to fourfold, or 1.5 eV, apart. RPBE has no dispersion term, so can put a state that dispersion binds, as it does a large adsorbed molecule, far too high. The methods' agreement is therefore also counted without it. A value “on a cluster” is a hybrid's on the slab, corrected to the named method on a cluster that is cut from it, and so isn't independent of that hybrid's."}], "members": [{"member": "HCOOH", "note": "Its own record lists a doubt.", "r²SCAN+rVV10": -0.78, "HSE06-D3(BJ)": -0.75, "rev-vdW-DF2": -0.72, "RPBE": -0.33}, {"member": "H₂O", "r²SCAN+rVV10": -0.58, "HSE06-D3(BJ)": -0.5, "rev-vdW-DF2": -0.48, "RPBE": -0.09}, {"member": "H₂O₂", "note": "Its own record lists a doubt.", "r²SCAN+rVV10": -0.72, "CCSD(T) on a cluster": -0.61, "HSE06-D3(BJ)": -0.64, "rev-vdW-DF2": -0.64, "RPBE": -0.23, "ωB97M-V on a cluster": -0.61}, {"member": "MeOH", "r²SCAN+rVV10": -0.51, "CCSD(T) on a cluster": -0.43, "HSE06-D3(BJ)": -0.47, "rev-vdW-DF2": -0.46, "RPBE": -0.11, "ωB97M-V on a cluster": -0.43}, {"member": "N₂H₄", "note": "Its own record lists a doubt.", "r²SCAN+rVV10": -0.42, "CCSD(T) on a cluster": -0.38, "HSE06-D3(BJ)": -0.39, "rev-vdW-DF2": -0.36, "RPBE": 0.02, "ωB97M-V on a cluster": -0.37}, {"member": "aniline", "r²SCAN+rVV10": -0.69, "HSE06-D3(BJ)": -0.72, "rev-vdW-DF2": -0.6, "RPBE": 0.1}], "agreement": {"margin": 0.03, "all methods but RPBE and CCSD(T) on a cluster and ωB97M-V on a cluster": {"on_each_member's_sign": {"agree": 6, "disagree": 0}, "on_each_pair's_order": {"agree": 12, "disagree": 1, "too_close_to_tell": 2}}, "all methods": {"on_each_member's_sign": {"agree": 4, "disagree": 1, "too_close_to_tell": 1}, "on_each_pair's_order": {"agree": 9, "disagree": 4, "too_close_to_tell": 2}}, "HSE06-D3(BJ) against r²SCAN+rVV10": {"on_each_member's_sign": {"agree": 6, "disagree": 0}, "on_each_pair's_order": {"agree": 12, "disagree": 0, "too_close_to_tell": 3}, "mean_difference": 0.0383, "mean_absolute_difference_as_percent_of_the_mean_size": 7.8, "mean_absolute_difference_in_changes_between_members_as_percent_of_their_mean_size": 28.0}, "rev-vdW-DF2 against r²SCAN+rVV10": {"on_each_member's_sign": {"agree": 6, "disagree": 0}, "on_each_pair's_order": {"agree": 13, "disagree": 0, "too_close_to_tell": 2}, "mean_difference": 0.0733, "mean_absolute_difference_as_percent_of_the_mean_size": 11.9, "mean_absolute_difference_in_changes_between_members_as_percent_of_their_mean_size": 14.2}, "RPBE against r²SCAN+rVV10": {"on_each_member's_sign": {"agree": 4, "disagree": 1, "too_close_to_tell": 1}, "on_each_pair's_order": {"agree": 10, "disagree": 3, "too_close_to_tell": 2}, "mean_difference": 0.51, "mean_absolute_difference_as_percent_of_the_mean_size": 82.7, "mean_absolute_difference_in_changes_between_members_as_percent_of_their_mean_size": 84.3}, "CCSD(T) on a cluster against r²SCAN+rVV10": {"on_each_member's_sign": {"agree": 3, "disagree": 0}, "on_each_pair's_order": {"agree": 3, "disagree": 0}, "mean_difference": 0.0767, "mean_absolute_difference_as_percent_of_the_mean_size": 13.9, "mean_absolute_difference_in_changes_between_members_as_percent_of_their_mean_size": 23.3}, "ωB97M-V on a cluster against r²SCAN+rVV10": {"on_each_member's_sign": {"agree": 3, "disagree": 0}, "on_each_pair's_order": {"agree": 3, "disagree": 0}, "mean_difference": 0.08, "mean_absolute_difference_as_percent_of_the_mean_size": 14.5, "mean_absolute_difference_in_changes_between_members_as_percent_of_their_mean_size": 20.0}}}, {"quantity": "the reaction energy, in eV", "methods_and_checks": [{"for": ["HCOOH"], "about": "Plane-wave PAW DFT on slabs in VASP 6.6.1, with no zero-point terms. A learned potential proposed the structures, r²SCAN+rVV10 converged them, and any other method is a single point on those. This sort of step hasn't been checked against measurements. Where 17 of our saddles' energies from the gas were set against experiments, mostly for small molecules on silicon and metals, r²SCAN+rVV10 was off by 0.38 eV on average (70% of their mean size), and too low in 16. On the same structures the error was 0.30 eV (55%) in rev-vdW-DF2, 0.28 eV (51%) in RPBE. These checks, and any counts of repeated searches, are from calculations in our DFT code, another code. On our DFT code's structures for 81 cases, VASP's barriers and energies differed from that code's by a mean 0.016 eV in r²SCAN+rVV10 (1.4% of their mean size), by 0.009 eV or less in HSE06-D3(BJ) and RPBE (under 1%), and by 0.031 eV in rev-vdW-DF2 (3%). In the 38 quickest of 64 cases that were repeated whole, r²SCAN+rVV10's values differed by a median 0.013 eV (1%). But three of those searches ended with another path or site, and had values up to fourfold, or 1.5 eV, apart. RPBE has no dispersion term, so can put a state that dispersion binds, as it does a large adsorbed molecule, far too high. The methods' agreement is therefore also counted without it."}, {"for": ["H₂O", "H₂O₂", "MeOH", "N₂H₄", "aniline"], "about": "Plane-wave PAW DFT on slabs in VASP 6.6.1, with no zero-point terms. A learned potential proposed the structures, r²SCAN+rVV10 converged them, and any other method is a single point on those. This sort of step hasn't been checked against measurements. Where 17 of our saddles' energies from the gas were set against experiments, mostly for small molecules on silicon and metals, r²SCAN+rVV10 was off by 0.38 eV on average (70% of their mean size), and too low in 16. On the same structures the error was 0.30 eV (55%) in rev-vdW-DF2, 0.28 eV (51%) in RPBE. These checks, and any counts of repeated searches, are from calculations in our DFT code, another code. On our DFT code's structures for 81 cases, VASP's barriers and energies differed from that code's by a mean 0.016 eV in r²SCAN+rVV10 (1.4% of their mean size), by 0.009 eV or less in HSE06-D3(BJ) and RPBE (under 1%), and by 0.031 eV in rev-vdW-DF2 (3%). In the 38 quickest of 64 cases that were repeated whole, r²SCAN+rVV10's values differed by a median 0.013 eV (1%). But three of those searches ended with another path or site, and had values up to fourfold, or 1.5 eV, apart. RPBE has no dispersion term, so can put a state that dispersion binds, as it does a large adsorbed molecule, far too high. The methods' agreement is therefore also counted without it. A value “on a cluster” is a hybrid's on the slab, corrected to the named method on a cluster that is cut from it, and so isn't independent of that hybrid's."}], "members": [{"member": "HCOOH", "note": "Its own record lists a doubt.", "r²SCAN+rVV10": -0.53, "HSE06-D3(BJ)": -0.48, "rev-vdW-DF2": -0.45, "RPBE": -0.23}, {"member": "H₂O", "r²SCAN+rVV10": -0.73, "CCSD(T) on a cluster": -0.7, "HSE06-D3(BJ)": -0.67, "rev-vdW-DF2": -0.69, "RPBE": -0.76, "ωB97M-V on a cluster": -0.69}, {"member": "H₂O₂", "note": "Its own record lists a doubt.", "r²SCAN+rVV10": -0.76, "HSE06-D3(BJ)": -0.61, "rev-vdW-DF2": -0.69, "RPBE": -0.55}, {"member": "MeOH", "r²SCAN+rVV10": -0.48, "CCSD(T) on a cluster": -0.47, "HSE06-D3(BJ)": -0.41, "rev-vdW-DF2": -0.44, "RPBE": -0.33, "ωB97M-V on a cluster": -0.45}, {"member": "N₂H₄", "note": "Its own record lists a doubt.", "r²SCAN+rVV10": -0.1, "HSE06-D3(BJ)": -0.07, "rev-vdW-DF2": -0.1, "RPBE": 0.13}, {"member": "aniline", "r²SCAN+rVV10": -0.28, "HSE06-D3(BJ)": -0.38, "rev-vdW-DF2": -0.25, "RPBE": 0.31}], "agreement": {"margin": 0.03, "all methods but RPBE and CCSD(T) on a cluster and ωB97M-V on a cluster": {"on_each_member's_sign": {"agree": 6, "disagree": 0}, "on_each_pair's_order": {"agree": 12, "disagree": 0, "too_close_to_tell": 3}}, "all methods": {"on_each_member's_sign": {"agree": 4, "disagree": 2}, "on_each_pair's_order": {"agree": 11, "disagree": 2, "too_close_to_tell": 2}}, "HSE06-D3(BJ) against r²SCAN+rVV10": {"on_each_member's_sign": {"agree": 6, "disagree": 0}, "on_each_pair's_order": {"agree": 13, "disagree": 0, "too_close_to_tell": 2}, "mean_difference": 0.0433, "mean_absolute_difference_as_percent_of_the_mean_size": 16.0, "mean_absolute_difference_in_changes_between_members_as_percent_of_their_mean_size": 29.4}, "rev-vdW-DF2 against r²SCAN+rVV10": {"on_each_member's_sign": {"agree": 6, "disagree": 0}, "on_each_pair's_order": {"agree": 13, "disagree": 0, "too_close_to_tell": 2}, "mean_difference": 0.0433, "mean_absolute_difference_as_percent_of_the_mean_size": 9.0, "mean_absolute_difference_in_changes_between_members_as_percent_of_their_mean_size": 11.1}, "RPBE against r²SCAN+rVV10": {"on_each_member's_sign": {"agree": 4, "disagree": 2}, "on_each_pair's_order": {"agree": 12, "disagree": 2, "too_close_to_tell": 1}, "mean_difference": 0.242, "mean_absolute_difference_as_percent_of_the_mean_size": 52.4, "mean_absolute_difference_in_changes_between_members_as_percent_of_their_mean_size": 76.0}, "CCSD(T) on a cluster against r²SCAN+rVV10": {"on_each_member's_sign": {"agree": 2, "disagree": 0}, "on_each_pair's_order": {"agree": 1, "disagree": 0}, "mean_difference": 0.02, "mean_absolute_difference_as_percent_of_the_mean_size": 3.3, "mean_absolute_difference_in_changes_between_members_as_percent_of_their_mean_size": 8.0}, "ωB97M-V on a cluster against r²SCAN+rVV10": {"on_each_member's_sign": {"agree": 2, "disagree": 0}, "on_each_pair's_order": {"agree": 1, "disagree": 0}, "mean_difference": 0.035, "mean_absolute_difference_as_percent_of_the_mean_size": 5.8, "mean_absolute_difference_in_changes_between_members_as_percent_of_their_mean_size": 4.0}}}]}